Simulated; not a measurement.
{"series": "added Br (1/16 for each (1×1) cell), on bare fcc (100) faces of the class: metal", "what_changes": "the material, and with it the slab's cell and thickness", "about": "These values are gathered from the members' own records, and the series may have further members that aren't given here. A pair of members is compared in the methods that have both. The methods disagree on it if two put it in opposite orders, each by more than any stated margin, and it's otherwise too close to tell if one is within that margin. Signs are counted likewise. A percentage is null where the mean size is within the margin. Agreement between methods doesn't show that they're right.", "quantities": [{"quantity": "the mean energy of 1/2 Br₂(g) → Br(surface), in eV", "methods_and_checks": ["r²SCAN+rVV10, on the lowest structures that a search on learned potentials and DFT's relaxations found. A mean or a change counts from the starting surface. RPBE and rev-vdW-DF2 are single points on the r²SCAN+rVV10 structures and lattice, and of those only rev-vdW-DF2 has dispersion. The cell keeps the untreated lattice, so a modified layer can be strained. Energies have no zero-point, thermal or spin–orbit terms, and none is a barrier. Against measurements, r²SCAN+rVV10 overbound atoms on metals by a mean 12% of their bonds (28% for halogens), where RPBE erred by 5%, and its shifts of levels were off by 38%. Both missed our marks."], "members": [{"member": "bare Ag(100), at 0.8 per nm²", "note": "The added atoms lie on the surface, and break none of its back bonds.", "r²SCAN+rVV10": -2.09, "RPBE": -1.29, "rev-vdW-DF2": -1.72}, {"member": "bare Al(100), at 0.8 per nm²", "note": "The added atoms lie on the surface, and break none of its back bonds.", "r²SCAN+rVV10": -1.87, "RPBE": -1.41, "rev-vdW-DF2": -1.75}, {"member": "bare Au(100), at 0.7 per nm²", "note": "The added atoms lie on the surface, and break none of its back bonds.", "r²SCAN+rVV10": -1.54, "RPBE": -0.81, "rev-vdW-DF2": -1.27}, {"member": "bare Cu(100), at 1.0 per nm²", "note": "The added atoms lie on the surface, and break none of its back bonds.", "r²SCAN+rVV10": -2.37, "RPBE": -1.52, "rev-vdW-DF2": -1.97}, {"member": "bare Ir(100), at 0.9 per nm²", "note": "The added atoms lie on the surface, and break none of its back bonds.", "r²SCAN+rVV10": -2.35, "RPBE": -1.47, "rev-vdW-DF2": -2.03}, {"member": "bare Pd(100), at 0.8 per nm²", "note": "The added atoms lie on the surface, and break none of its back bonds. Its own record lists a doubt.", "r²SCAN+rVV10": -2.5, "RPBE": -1.62, "rev-vdW-DF2": -2.2}, {"member": "bare Rh(100), at 0.9 per nm²", "note": "The added atoms lie on the surface, and break none of its back bonds. Its own record lists a doubt.", "r²SCAN+rVV10": -2.81, "RPBE": -1.87, "rev-vdW-DF2": -2.46}], "agreement": {"margin": 0.03, "all methods": {"on_each_member's_sign": {"agree": 7, "disagree": 0}, "on_each_pair's_order": {"agree": 19, "disagree": 2}}, "RPBE against r²SCAN+rVV10": {"on_each_member's_sign": {"agree": 7, "disagree": 0}, "on_each_pair's_order": {"agree": 19, "disagree": 1, "too_close_to_tell": 1}, "mean_difference": 0.791, "mean_absolute_difference_as_percent_of_the_mean_size": 35.7, "mean_absolute_difference_in_changes_between_members_as_percent_of_their_mean_size": 34.0}, "rev-vdW-DF2 against r²SCAN+rVV10": {"on_each_member's_sign": {"agree": 7, "disagree": 0}, "on_each_pair's_order": {"agree": 19, "disagree": 0, "too_close_to_tell": 2}, "mean_difference": 0.304, "mean_absolute_difference_as_percent_of_the_mean_size": 13.7, "mean_absolute_difference_in_changes_between_members_as_percent_of_their_mean_size": 20.4}}}, {"quantity": "the change of the work function, in eV", "methods_and_checks": ["r²SCAN+rVV10, on the lowest structures that a search on learned potentials and DFT's relaxations found. A mean or a change counts from the starting surface. RPBE and rev-vdW-DF2 are single points on the r²SCAN+rVV10 structures and lattice, and of those only rev-vdW-DF2 has dispersion. The cell keeps the untreated lattice, so a modified layer can be strained. Energies have no zero-point, thermal or spin–orbit terms, and none is a barrier. Against measurements, r²SCAN+rVV10 overbound atoms on metals by a mean 12% of their bonds (28% for halogens), where RPBE erred by 5%, and its shifts of levels were off by 38%. Both missed our marks."], "members": [{"member": "bare Ag(100), at 0.8 per nm²", "r²SCAN+rVV10": 0.24, "RPBE": 0.24, "rev-vdW-DF2": 0.21}, {"member": "bare Al(100), at 0.8 per nm²", "r²SCAN+rVV10": 0.04, "RPBE": 0.05, "rev-vdW-DF2": 0.06}, {"member": "bare Au(100), at 0.7 per nm²", "r²SCAN+rVV10": 0.17, "RPBE": 0.17, "rev-vdW-DF2": 0.13}, {"member": "bare Cu(100), at 1.0 per nm²", "r²SCAN+rVV10": 0.05, "RPBE": 0.05, "rev-vdW-DF2": 0.04}, {"member": "bare Ir(100), at 0.9 per nm²", "r²SCAN+rVV10": -0.32, "RPBE": -0.3, "rev-vdW-DF2": -0.32}, {"member": "bare Pd(100), at 0.8 per nm²", "note": "Its own record lists a doubt.", "r²SCAN+rVV10": -0.01, "RPBE": -0.04, "rev-vdW-DF2": -0.07}, {"member": "bare Rh(100), at 0.9 per nm²", "note": "Its own record lists a doubt.", "r²SCAN+rVV10": -0.13, "RPBE": -0.13, "rev-vdW-DF2": -0.16}], "agreement": {"margin": 0.03, "all methods": {"on_each_member's_sign": {"agree": 6, "disagree": 0, "too_close_to_tell": 1}, "on_each_pair's_order": {"agree": 20, "disagree": 0, "too_close_to_tell": 1}}, "RPBE against r²SCAN+rVV10": {"on_each_member's_sign": {"agree": 6, "disagree": 0, "too_close_to_tell": 1}, "on_each_pair's_order": {"agree": 20, "disagree": 0, "too_close_to_tell": 1}, "mean_difference": 0.0, "mean_absolute_difference_as_percent_of_the_mean_size": 6.3, "mean_absolute_difference_in_changes_between_members_as_percent_of_their_mean_size": 7.3}, "rev-vdW-DF2 against r²SCAN+rVV10": {"on_each_member's_sign": {"agree": 6, "disagree": 0, "too_close_to_tell": 1}, "on_each_pair's_order": {"agree": 20, "disagree": 0, "too_close_to_tell": 1}, "mean_difference": -0.0214, "mean_absolute_difference_as_percent_of_the_mean_size": 19.8, "mean_absolute_difference_in_changes_between_members_as_percent_of_their_mean_size": 14.5}}}]}